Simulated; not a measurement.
{"formula": "NiAlTeO6", "space_group": "P4_2nm", "property": "band gap and magnetic moments under pressure", "method": {"name": "r²SCAN+U (U = 2.4 eV on Ni), from cells of slightly less and more volume with the shape and atoms relaxed, at 0 K", "program": "dft", "known_error": "In our tests of r²SCAN on nine mostly stiff crystals without moments, the gap's dE/d ln V was on average 1.0 eV from the measured one and its dE/dP 7 meV per GPa, though a soft crystal's error per GPa can be many times that, and those tests say nothing of a magnet's slopes."}, "notes": ["The slopes leave out spin–orbit coupling, which can change them.", "The remaining notes are on the crystal's structure and ground state.", "In our tests on oxides, the gap in r²SCAN with a U missed measured ones by 0.5 eV on average, and was about as often too wide as too narrow.", "r²SCAN+U can choose the wrong magnetic order, or give one to a crystal that really has none."], "caution": "Some of these results are doubtful; see the notes after them.", "structure": {"cell": {"a": 4.54, "c": 8.668}, "sites": [["Ni", "2a", 0, 0, 0], ["Al", "2a", 0, 0, 0.3308], ["Te", "2a", 0, 0, 0.6631], ["O", "4c", 0.1888, 0.1888, 0.4963], ["O", "4c", 0.1926, 0.1926, 0.1693], ["O", "4c", 0.194, 0.194, 0.8323]], "relaxed_in": "r²SCAN+U (U = 2.4 eV on Ni)", "starting_structure": "a calculated one from the Alexandria database"}, "values": {"gap_slope_with_pressure_meV_per_GPa": null, "gap_slope_with_log_volume_eV": null, "least_direct_gap_slope_with_log_volume_eV": null, "log_moment_slope_with_log_volume": null, "hydrostatic_bulk_modulus_GPa": null}, "ground_state": {"method": "r²SCAN+U", "program": "dft", "energy_above_hull_meV_per_atom": 57, "band_gap_eV": 0.58, "band_gap_with_spin_orbit_eV": 0.58, "magnetic_order": "antiferromagnetic"}, "notes_on_the_results": {"notes": ["Under pressure the cell has a strain that costs next to nothing, so no slope is given.", "Its elastic constants didn't settle whether the structure is mechanically stable, and these results are for it with its symmetry kept.", "The remaining notes are on the crystal's structure and ground state.", "Against the structure on which the magnetic orders were first compared, the lowest one's relaxation strains the crystal by up to 1.7%."]}, "run_times": {"this_property": ["r²SCAN+U relaxation in a fixed cell, 5 runs (36 atoms, 108 k-points, spin-polarised): from 91 s (4 steps) to 3.3 min (9 steps) on 16 vCPUs (AMD EPYC), summing to 12 min."]}}